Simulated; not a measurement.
{"formula": "Rb3Ge2Br7", "space_group": "P2_1/c", "property": "band gap", "method": {"name": "HSE06, without phonons or spin–orbit coupling, but for the values that name the coupling", "program": "dft", "known_error": "In our tests on 31 oxides and halides of Zn, Cd, Ga, In, Ge, Sn or Sb, HSE06's gap was nearly always narrower than the measured one, by 0.55 eV on average."}, "notes": ["HSE06's band edges were sought on its k-mesh, at points where the ground state's bands lie at or near their edges, and where its own levels pointed to a narrower gap. So a place that symmetry doesn't fix is usually taken from those bands, and is only rough.", "Coordinates of k are in the reciprocal axes of the conventional cell."], "values": {"band_gap_eV": 3.62, "gap_type": "indirect", "valence_top_at": "near k = (0.35, 0, −0.24)", "conduction_bottom_at": "zone-boundary point k = (0, 0.5, 0.5)", "least_direct_gap_eV": 3.69, "least_direct_gap_at": "near k = (0.49, 0.3, 0.02)", "band_gap_with_spin_orbit_eV": 3.58}, "structure": {"cell": {"a": 9.965, "b": 12.609, "c": 13.091, "beta": 101.09}, "sites": [["Rb", "4e", 0.0507, 0.1773, 0.4667], ["Rb", "4e", 0.2796, 0.6828, 0.3615], ["Rb", "4e", 0.3868, 0.1932, 0.8119], ["Ge", "4e", 0.1766, 0.0081, 0.1461], ["Ge", "4e", 0.3602, 0.5454, 0.0717], ["Br", "4e", 0.0831, 0.1888, 0.2004], ["Br", "4e", 0.1623, 0.0585, 0.9557], ["Br", "4e", 0.1774, 0.006, 0.6731], ["Br", "4e", 0.1985, 0.5565, 0.8981], ["Br", "4e", 0.2748, 0.7264, 0.614], ["Br", "4e", 0.412, 0.1624, 0.5473], ["Br", "4e", 0.4296, 0.0558, 0.1955]], "relaxed_in": "r²SCAN+rVV10", "starting_structure": "a measured one from the Crystallography Open Database"}, "ground_state": {"method": "r²SCAN+rVV10", "program": "dft", "energy_above_hull_meV_per_atom": 0, "band_gap_eV": 3.09, "magnetic_order": "none"}, "notes_on_the_results": {"notes": ["The gap with spin–orbit coupling is HSE06's, less the 0.04 eV that the coupling takes from the gap in r²SCAN on this structure."]}, "run_times": {"this_property": ["HSE06 single point with band energies (48 atoms, 4 k-points, bands at 9 k-points): 91 s on 32 vCPUs (AMD EPYC).", "r²SCAN single point, 2 runs (48 atoms): 14 s (12 k-points) and 21 s (24 k-points) on 16 vCPUs (AMD EPYC).", "r²SCAN single point with band energies, 4 runs (48 atoms, 12 k-points): from 17 s (bands at 6 k-points) to 87 s (bands at 75 k-points) on 16 vCPUs (AMD EPYC), summing to 3.2 min.", "r²SCAN+SOC single point with band energies (48 atoms, 12 k-points, with a search for the band edges over many further k-points): 65 s on 16 vCPUs (AMD EPYC).", "Together these used 2.1 vCPU-hours.", "Of these, the runs added for a study of the band edges with spin–orbit coupling (methods run: r²SCAN, r²SCAN+SOC) used 78 vCPU-minutes.", "A calculation may also rest on runs that weren't added for it."]}}